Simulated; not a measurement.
{"formula": "Y2CSe", "space_group": "R3m", "property": "lattice thermal conductivity", "of": {"temperature_K": 300}, "method": {"name": "the phonons' Boltzmann equation with three-phonon, four-phonon and isotope scattering, and wave-like tunnelling between branches, on forces from r²SCAN", "program": "The DFT code, phono3py 4.13 and FourPhonon 1.3, with our own scripts for the force constants", "known_error": "In our test of r²SCAN near 300 K on 44 crystals that are bonded in three dimensions, it lay typically 13% above single crystals' measured values and 50% above polycrystals', and one in ten was off by a factor of 2."}, "notes": ["The crystal is taken as perfectly ordered, and any mixing of its elements on one kind of site, as in a solid solution, would usually lower the conductivity, and greatly if their masses differ widely.", "The conductivity is a mean over directions, for the perfect lattice as it is at 0 K, whether or not that survives to this temperature.", "The force constants were fitted to the forces in 150 randomly displaced supercells, with Born charges found by perturbation theory with r²SCAN.", "The strongest bonds set the cubic forces' share, which says little of a loosely held atom.", "The carriers' medians are weighted by the heat that each mode carries, and that of the free path needn't be the product of the other two. These medians follow whichever modes still carry the heat, so more scattering can raise them.", "Branches are counted from the lowest at each wavevector.", "The phonons' mesh has 3,969 wavevectors, and a listed mode's share of the heat is that of all its equivalent wavevectors together. The modes nearest Γ also stand for the longer waves that the mesh misses, so their shares, and those of the lowest frequencies, depend on the mesh.", "Tunnelling between branches is in the conductivity, and is left out of the shares of the heat and of the medians.", "The grains' walls are taken to scatter every phonon. The values by axis within one grain include tunnelling.", "An element's sites are numbered in the order in which the structure lists them.", "Wavevectors q are in the reciprocal axes of the conventional cell."], "values": {"conductivity_W_per_m_K": 9.4, "conductivity_by_axis_W_per_m_K": {"a": 10, "b": 10, "c": 8.1}, "isotopically_pure_conductivity_W_per_m_K": 9.8, "conductivity_in_100_nm_grains_W_per_m_K": 6.6, "conductivity_by_axis_within_one_100_nm_grain_W_per_m_K": {"a": 7.2, "b": 7.2, "c": 5.5}, "frequency_below_which_heat_is_carried_in_100_nm_grains_cm-1": {"50%": 110, "90%": 184}, "percent_of_heat_by_the_lowest_three_branches_in_100_nm_grains": 65, "lattice_thermal_diffusivity_mm2_per_s": 5.1, "isochoric_heat_capacity_MJ_per_m3_K": 1.84, "heat_carriers": {"median_free_path_nm": 26, "median_speed_km_per_s": 3.0, "median_lifetime_ps": 8.9, "percent_of_heat_capacity_that_carries_half_the_heat": 3.3}, "frequency_below_which_heat_is_carried_cm-1": {"50%": 95, "90%": 163}, "percent_of_heat_by_frequency_cm-1": {"0 to 25": 4, "25 to 50": 19, "50 to 75": 14, "75 to 100": 17, "100 to 125": 17, "125 to 150": 15, "150 to 175": 6, "175 to 200": 2, "200 to 225": 1, "over 225": 5}, "percent_of_heat_by_branch": {"1": 15, "2": 29, "3": 28, "4": 8, "5": 8, "6": 2, "7 to 12": 9}, "modes_that_carry_the_most_heat": [{"branch": 3, "at": "q = (1/21, 0, 0)", "equivalent_wavevectors": 6, "frequency_cm-1": 28, "speed_km_per_s": 5.7, "lifetime_ps": 96, "percent_of_heat": 4.5}, {"branch": 2, "at": "q = (1/21, 0, 0)", "equivalent_wavevectors": 6, "frequency_cm-1": 16, "speed_km_per_s": 3.3, "lifetime_ps": 140, "percent_of_heat": 2.2}, {"branch": 2, "at": "q = (1/21, 0, 1/3)", "equivalent_wavevectors": 6, "frequency_cm-1": 27, "speed_km_per_s": 3.7, "lifetime_ps": 92, "percent_of_heat": 1.8}, {"branch": 3, "at": "q = (0, 0, 1/3)", "equivalent_wavevectors": 2, "frequency_cm-1": 35, "speed_km_per_s": 6.3, "lifetime_ps": 70, "percent_of_heat": 1.7}, {"branch": 2, "at": "q = (0, 1/21, 1/3)", "equivalent_wavevectors": 6, "frequency_cm-1": 27, "speed_km_per_s": 3.7, "lifetime_ps": 82, "percent_of_heat": 1.6}, {"branch": 3, "at": "q = (1/21, 1/21, 0)", "equivalent_wavevectors": 6, "frequency_cm-1": 48, "speed_km_per_s": 5.5, "lifetime_ps": 32, "percent_of_heat": 1.1}, {"branch": 3, "at": "q = (0, 1/21, 1/3)", "equivalent_wavevectors": 6, "frequency_cm-1": 42, "speed_km_per_s": 5.7, "lifetime_ps": 19, "percent_of_heat": 0.9}, {"branch": 2, "at": "q = (1/21, 1/21, 1/3)", "equivalent_wavevectors": 12, "frequency_cm-1": 37, "speed_km_per_s": 3.5, "lifetime_ps": 31, "percent_of_heat": 0.8}], "heat_capacity_weighted_anharmonic_linewidth_percent_of_frequency": 1.6, "cubic_forces_at_classical_thermal_displacements_percent_of_harmonic": 13, "four_phonon_percent_of_heat_carrying_phonons_scattering": 6, "tunnelling_percent_of_conductivity": 1}, "structure": {"cell": {"a": 3.736, "c": 20.142}, "sites": [["Y", "3a", 0, 0, 0], ["Y", "3a", 0, 0, 0.2], ["C", "3a", 0, 0, 0.5989], ["Se", "3a", 0, 0, 0.7677]], "relaxed_in": "r²SCAN", "starting_structure": "a calculated one from the Alexandria database"}, "ground_state": {"method": "r²SCAN", "program": "dft", "energy_above_hull_meV_per_atom": 72, "magnetic_order": "none"}, "notes_on_the_results": {"notes": ["The conductivity would be 8% higher without four-phonon scattering, and 4% lower in the relaxation-time approximation.", "Our own correction for the longest sound waves, which phono3py's mesh samples poorly, gives 6% of the conductivity.", "By the fitted force constants, the lowest optical mode at Γ is 127 cm⁻¹, moving the atoms mostly perpendicular to c, with 57% of its kinetic energy on Se and 43% on Y (43% on Y2); and the lowest mode of the waves that double the cell, at q = (0, 0, 3/2), is 66 cm⁻¹, moving the atoms mostly perpendicular to c, with 83% of its kinetic energy on Y (59% on Y2 and 24% on Y1) and 11% on Se. A mode can be low because its atoms are heavy, so these shares needn't show which atom is held most loosely.", "A separate calculation of its harmonic spectrum, by frozen waves, found no imaginary mode at its own wavevectors.", "The remaining notes are on the crystal's structure and ground state.", "The crystal lies 72 meV per atom above another structure of this formula, one from Alexandria in space group R-3m.", "At its size, the gap in r²SCAN is typically 20 to 40% too narrow, by our tests, and can be under half the real one."]}, "run_times": {"this_property": ["Drawing of randomly displaced supercells: 1 s on 4 vCPUs (Intel Xeon).", "r²SCAN single point, 148 runs: from 10 s (20 atoms, 12 k-points) to 78 s (32 atoms, 12 k-points) on 4 vCPUs, summing to 71 min.", "r²SCAN single point, 6 runs: from 13 s (28 atoms, 20 k-points) to 25 s (32 atoms, 24 k-points) on 16 vCPUs (Intel Xeon), summing to 2.1 min.", "r²SCAN DFPT permittivity and Born charges with their ground state (4 atoms, 500 k-points, further k-points of its own for the field's response): 40 s on 16 vCPUs (Intel Xeon).", "phono3py and FourPhonon, phonon Boltzmann transport with three-phonon scattering and randomly sampled four-phonon processes, after a fit of force constants to given forces (4 atoms, 3,969 three-phonon q-points): 5.4 min on 16 vCPUs (Intel Xeon).", "Together these used 6.9 vCPU-hours."]}}